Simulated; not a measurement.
{"formula": "NaCuZrS3", "space_group": "Cmcm", "property": "point defect", "of": {"defect": "Cu on Na's site"}, "method": {"name": "HSE06 supercell at one k-point, with the atoms held where r²SCAN left them after a search in PBEsol, and corrected for its size", "program": "VASP 6.6.1, with our DFT code for the band gap and the permittivities, and pydefect 0.10.1 for the correction"}, "notes": ["Charges from +2 to −2 were calculated, in a supercell of 60 atoms whose images lie 9.8 Å apart. There, at one mean-value k-point, away from Γ, VASP relaxed 16 defect structures with PBEsol, and then, with r²SCAN, the best at each charge that the defect held. A relaxation stops, often at its first step in the second functional, once it is predicted to gain under 4 meV more in the first or 8 meV in the second, and that gain is counted. One that runs out of steps may have up to 50 meV left. The size correction (after Kumagai and Oba) uses a static permittivity of 10 to 69 by axis.", "VASP then ran HSE06 on one of the defect's structures and on the perfect cell, with the atoms held. Those are the states that were stable in r²SCAN or might become so, with any other spin that lay lowest in PBEsol but that neither of the two could hold, and the hybrid hasn't tested any other charge. The valence-band top is the perfect cell's highest level, moved by r²SCAN's step from its k-point to the true top, and the gap of 1.4 eV is HSE06's by our DFT code.", "Where Cu has a partly filled d or f shell, its levels are less sure, since its structures and spins come from semilocal functionals, and a hybrid too can misplace such a shell.", "The remaining notes are on the crystal's structure and ground state.", "r²SCAN puts Cu's and Ag's filled d levels too high, so such a compound's gap is typically 0.6 to 1.1 eV too narrow, and can close."], "caution": "Some of these results are doubtful; see the notes after them.", "structure": {"cell": {"a": 3.704, "b": 12.969, "c": 9.782}, "sites": [["Na", "4c", 0, 0.2501, 0.25], ["Cu", "4c", 0, 0.5302, 0.25], ["Zr", "4a", 0, 0, 0], ["S", "4c", 0, 0.9229, 0.25], ["S", "8f", 0, 0.3693, 0.5604]], "relaxed_in": "r²SCAN", "starting_structure": "a calculated one from the Materials Project"}, "values": {"host_band_gap_eV": 1.4, "stable_charges": [0], "transition_levels": []}, "ground_state": {"method": "r²SCAN", "program": "our DFT code", "energy_above_hull_meV_per_atom": 0, "magnetic_order": "none"}, "notes_on_the_results": {"notes": ["The defect is neutral at every Fermi level, with no level found in the gap. No positive state was found to be stable in the gap. No negative state was found to be stable in the gap.", "Counting from the valence-band top, the study from r²SCAN's energies, in the same gap, has no level in the gap.", "At a charge of 0, it has 4 S at 2.22 to 2.43 Å, where Na had 8 S at 2.91 to 3.41 Å and 2 Cu at 3.40 Å (of which 2 Cu are now 4.01 to 5.41 Å away and 5 S are now 4.29 to 5.74 Å away), and lies 2.7 Å off the site.", "At a charge of 0 it has moved so far that it is really an interstitial beside a vacancy. An electron that might trap itself beside it wasn't sought. Only the nearest neighbours are listed, so longer bonds may be left out."], "on_the_method": {"known_error": "This sort of defect wasn't checked systematically, but donors' levels deeper than 0.1 eV were 0.3 eV from measured ones on average, and anion vacancies' 0.5 eV."}}, "run_times": {"this_property": ["Our DFT code, r²SCAN single point (12 atoms, 48 k-points): 5 s on 4 vCPUs (AMD EPYC).", "Our DFT code, HSE06 single point with band energies (12 atoms, 96 k-points, bands at 1 k-point): 95 s on 16 vCPUs (AMD EPYC).", "Our DFT code, r²SCAN single point with band energies (12 atoms, 96 k-points, bands at 4 k-points): 12 s on 4 vCPUs (AMD EPYC).", "Our DFT code, r²SCAN DFPT Γ-point phonons, permittivity and Born charges with their ground state (12 atoms, 120 k-points, 675-point k-mesh for the density and further k-points of its own for the field's response): 2.2 min on 16 vCPUs (AMD EPYC).", "pydefect, finite-size charge corrections, 13 runs: 2 to 4 s each on 4 vCPUs (AMD EPYC), summing to 41 s.", "Its runs, timed or not, include those on the perfect crystal, and the semilocal search for the defect's structures."]}}